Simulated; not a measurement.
{"formula": "LuIrSi", "space_group": "Pnma", "property": "Mössbauer parameters", "of": {"nucleus": "193Ir"}, "method": {"name": "r²SCAN", "program": "dft", "known_error": "These runs use's own PAW data, which differ from the ground state's."}, "notes": ["Spin–orbit coupling is left out, which can move the gradients at and beside Lu and Ir. In our tests it moved some heavy elements' by next to nothing, and Bi's in Bi₂Se₃ by over half."], "structure": {"cell": {"a": 6.668, "b": 4.143, "c": 7.385}, "sites": [["Lu", "4c", 0.0063, 0.25, 0.1873], ["Ir", "4c", 0.1584, 0.25, 0.564], ["Si", "4c", 0.2948, 0.25, 0.8858]], "relaxed_in": "r²SCAN", "starting_structure": "a measured one from the Crystallography Open Database"}, "values": {"sites": {"Ir": {"isomer_shift_mm_per_s": 0.41, "quadrupole_splitting_mm_per_s": -2.65, "Vzz_1e21_V_per_m2": -15.6, "asymmetry": 0.8, "Vzz_axis": "at 69° to its shortest bond (to Si)"}}}, "ground_state": {"method": "r²SCAN", "program": "dft", "energy_above_hull_meV_per_atom": 0, "magnetic_order": "none"}, "notes_on_the_results": {"notes": ["The parameters are for atoms at rest. Velocities are for the γ ray of 73 keV. The splitting has the sign of eQVzz, for the ground level's tabulated quadrupole moment Q of +751 mb (Stone, IAEA, INDC(NDS)-0833, 2021).", "By Löwdin's projections in the DFT code, Ir's d orbitals hold 8.04 electrons, and dxy + dx²−y² − (dxz + dyz)/2 − dz² is −0.03, with z along the axis of Vzz. These counts move charge from anions to cations, so they compare only between sites with like neighbours, and to about 0.03 electron. A positive imbalance makes Vzz more positive, but uneven p orbitals, which aren't counted, often outweigh it.", "The isomer shift is against Ir metal, from the density at the nucleus by a straight line that is fitted to the measured shifts of 7 sites. So few sites make the known error itself unsure, and five of them are complex ions, which we calculated in salts of our own choice."]}, "run_times": {"this_property": ["r²SCAN single point with electric field gradients (12 atoms, 924 k-points): 76 s on 4 vCPUs (Intel Xeon).", "r²SCAN single point with electric field gradients on a coarser k-mesh as a check (12 atoms, 450 k-points): 44 s on 4 vCPUs (Intel Xeon).", "r²SCAN single point (12 atoms, 450 k-points): 50 s on 16 vCPUs (Intel Xeon).", "Together these used 21 vCPU-minutes."]}}